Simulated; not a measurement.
{"formula": "PbSc3(BO3)4", "space_group": "R32", "property": "magnetic ground state among collinear orders", "method": {"name": "r²SCAN", "program": "dft", "known_error": "On oxides and halides that come out as metals without a U in our tests, it told rightly whether a magnet has a net moment or is an antiferromagnet in 25 of 44, and gave moments to 32 of 38 that have no magnetic order. Its competing phases and elements may have used any of our builds. Put on one zero, their energies agreed within 0.13 meV per atom in nine of ten, but about one magnetic run in fifty ended in another state."}, "notes": ["The moments are spins alone, and a site's is that within a sphere whose radius is about 0.4 of its atom's shortest bond.", "A label such as O3 counts that element's sites, in the structure's order.", "The values with spin–orbit coupling rest on a further run, with no atom moved and the spins started along c. All the others leave it out.", "The polarisation is averaged over about 0.1 eV.", "Without a U, r²SCAN can turn an insulating oxide or halide with moments into a metal.", "r²SCAN can give a metal moments that are too large, or that the real one lacks, and can choose the wrong order."], "caution": "Some of these results are doubtful; see the notes after them.", "structure": {"cell": {"a": 9.84, "c": 7.9}, "sites": [["Pb", "3a", 0, 0, 0], ["Sc", "9d", 0.549, 0, 0], ["B", "3b", 0, 0, 0.5], ["B", "9e", 0.4529, 0, 0.5], ["O", "9e", 0.5919, 0, 0.5], ["O", "9e", 0.86, 0, 0.5], ["O", "18f", 0.0195, 0.2134, 0.1796]], "relaxed_in": "r²SCAN", "starting_structure": "a calculated one from the Alexandria database"}, "values": {"magnetic_order": "ferromagnetic", "kind_of_order_is_decided_in_this_method": false, "net_moment_μB_per_formula_unit": 0.8, "magnetisation_T": 0.042, "site_moments_μB": {"Pb": 0.11, "O3": 0.07}, "spin_polarisation_at_fermi_level_percent": 48, "with_spin_orbit": {"net_spin_moment_μB_per_formula_unit": 0.75}, "without_it_on_the_same_k_points": {"net_spin_moment_μB_per_formula_unit": 0.75}, "list_of_orders": [{"order": "parallel spins", "energy_meV_per_magnetic_atom": 0}, {"order": "no moments", "energy_meV_per_magnetic_atom": 3.5}]}, "ground_state": {"method": "r²SCAN", "program": "dft", "energy_above_hull_meV_per_atom": 27}, "notes_on_the_results": {"notes": ["By their coarse meshes of k-points, the list's energies can be several meV off.", "The magnetic order is undecided, since no order with opposed spins was tried. The values are for parallel spins.", "This is the lowest state found from two collinear starts. The list's distances and energies, per magnetic atom, are from rougher runs with fewer k-points, on the structure relaxed from parallel spins. With the full k-points, and relaxed only where that promised a gain, the best other state lies 2.8 meV per magnetic atom higher. The atoms that count as magnetic here are all of the Pb and half of the O.", "The ground state's Fermi level lies about 0.5 eV below a gap of about 4.1 eV, with 1 hole between them for every 20 atoms. A functional without exact exchange, or a high symmetry, can spread out a carrier that the real crystal traps. The majority spin has a gap of 4.57 eV, with the Fermi level within 0.05 eV of its lower edge.", "By the formula's charges, its Pb has a partly filled s shell, so in the real crystal those ions may split into two valences, and have no moments. In our tests the lowest forms of BaBiO₃, SrBiO₃ and BiO₂ had two Bi sites and no moments."]}}